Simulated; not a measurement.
{"formula": "In2MoO4(TeO3)2", "space_group": "P2_1/c", "property": "point defect", "of": {"defect": "interstitial O"}, "method": {"name": "HSE06 supercell at one k-point, with the atoms held where r²SCAN+rVV10 left them after a search in PBEsol, and corrected for its size", "program": "VASP 6.6.1, with our DFT code for the band gap and the permittivities, and pydefect 0.10.1 for the correction", "known_error": "This sort of defect wasn't checked systematically, but donors' levels deeper than 0.1 eV were 0.3 eV from measured ones on average, and anion vacancies' 0.5 eV."}, "notes": ["Charges from +2 to −2 were calculated, in a supercell of 120 atoms whose images lie 10.7 Å apart. There, at one mean-value k-point, away from Γ, VASP relaxed 16 defect structures with PBEsol, and then, with r²SCAN+rVV10, the best at each charge that the defect held. A relaxation stops, often at its first step in the second functional, once it is predicted to gain under 4 meV more in the first or 8 meV in the second, and that gain is counted. One that runs out of steps may have up to 50 meV left. The size correction (after Kumagai and Oba) uses a static permittivity of 11.9 to 19.5 by axis.", "Only its likeliest places were calculated, so a lower one may have been missed. Only the nearest neighbours are listed, so longer bonds may be left out.", "In such a compound of Mo, HSE06's gap may be too wide as well as too narrow, and the levels' depths err with it.", "The remaining notes are on the crystal's structure and ground state.", "In a wide-gap oxide of Ti, V, Nb, Ta, Mo or W, the gap in r²SCAN+rVV10 is typically 0 to 15% below the measured edge of absorption, by our tests."], "caution": "Some of these results are doubtful; see the notes after them.", "structure": {"cell": {"a": 11.97, "b": 5.342, "c": 16.881, "beta": 131.83}, "sites": [["In", "4e", 0.0312, 0.2079, 0.1863], ["In", "4e", 0.1811, 0.7408, 0.1252], ["Mo", "4e", 0.3304, 0.7303, 0.3924], ["Te", "4e", 0.1879, 0.1945, 0.4657], ["Te", "4e", 0.3923, 0.2346, 0.7649], ["O", "4e", 0.0163, 0.1044, 0.9153], ["O", "4e", 0.0824, 0.0486, 0.3256], ["O", "4e", 0.1023, 0.5926, 0.9791], ["O", "4e", 0.189, 0.5306, 0.3732], ["O", "4e", 0.2067, 0.0759, 0.7186], ["O", "4e", 0.2549, 0.5686, 0.779], ["O", "4e", 0.2757, 0.0848, 0.134], ["O", "4e", 0.393, 0.5825, 0.9989], ["O", "4e", 0.3973, 0.5571, 0.2021], ["O", "4e", 0.48, 0.5783, 0.418]], "relaxed_in": "r²SCAN+rVV10", "starting_structure": "a measured one from the Crystallography Open Database"}, "values": {"host_band_gap_eV": 3.92, "stable_charges": [2, 0, -2], "transition_levels": [{"charges": "+2/0", "above_valence_band_eV": 1.21, "below_conduction_band_eV": 2.71}, {"charges": "0/-2", "above_valence_band_eV": 2.35, "below_conduction_band_eV": 1.57}]}, "ground_state": {"method": "r²SCAN+rVV10", "program": "our DFT code", "energy_above_hull_meV_per_atom": 0, "magnetic_order": "none"}, "notes_on_the_results": {"notes": ["VASP then ran HSE06 on five of the defect's structures and on the perfect cell, with the atoms held. Those are the states that were stable in r²SCAN or might become so, and the hybrid hasn't tested any other charge. The valence-band top is the perfect cell's highest level, moved by r²SCAN's step from its k-point to the true top, and the gap of 3.9 eV is HSE06's by our DFT code. These values leave out spin–orbit coupling, which hardly changes the ground state's gap.", "As the Fermi level rises through the gap, the defect's charge goes from +2 to 0, then −2. (+2/0) lies 1.21 eV above the valence-band top and 2.71 eV below the conduction-band bottom. It takes more than one electron at once (negative U), and there the charge +1 lies 0.42 eV higher. (0/−2) lies 2.35 eV above the valence-band top and 1.57 eV below the conduction-band bottom. It takes more than one electron at once (negative U), and there the charge −1 lies 0.36 eV higher.", "Counting from the valence-band top, the study from r²SCAN+rVV10's energies, in the same gap, has (+2/0) at 1.26 eV; (0/−2) at 2.17 eV.", "At a charge of −2, it has 1 Mo at 1.81 Å and 1 Te at 2.16 Å, and one O atom has moved 1.3 Å away from it. At a charge of 0, it has 1 O at 1.48 Å, and one O atom has moved 0.8 Å away from it. At a charge of +2, it has 1 O at 1.50 Å, and one O atom has moved 1.0 Å away from it.", "At a charge of +1, HSE06 leaves a force of 2.5 eV/Å, net of any in the perfect cell, on an atom of a localised state that misses being stable by 0.42 eV, so that state might gain up to some tenths of an eV by relaxing."]}, "run_times": {"this_property": ["Our DFT code, r²SCAN single point, 2 runs (60 atoms): 42 s (60 k-points) and 2.1 min (12 k-points) on 16 vCPUs (Intel Xeon).", "Our DFT code, r²SCAN single point with band energies, 4 runs (60 atoms): from 67 s (12 k-points, bands at 37 k-points) to 91 s (12 k-points, bands at 20 k-points) on 16 vCPUs (Intel Xeon), summing to 5.1 min.", "Our DFT code, HSE06 single point with band energies (60 atoms, 8 k-points, bands at 1 k-point): 3.9 min on 32 vCPUs (Intel Xeon).", "Our DFT code, r²SCAN DFPT Γ-point phonons, permittivity and Born charges with their ground state (60 atoms, 12 k-points, 144-point k-mesh for the field's response in a reduced basis): 2.1 h on 32 vCPUs (Intel Xeon).", "pydefect, finite-size charge corrections, 19 runs: 2 to 4 s each on 4 vCPUs (Intel Xeon), summing to 47 s.", "Its runs, timed or not, include those on the perfect crystal, and the semilocal search for the defect's structures."]}}